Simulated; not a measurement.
{"formula": "C16H13NO2", "space_group": "P-1", "property": "orbital make-up of the electronic states", "method": {"name": "r²SCAN+rVV10, with Löwdin's projections of the states", "program": "our DFT code", "known_error": "In our tests on 61 crystals, our DFT code and VASP agreed within 0.05 eV on a centre and 1 point on a share nine times in ten, but another choice of orbitals often changes a share by 10 to 60% of itself, and typically moves a centre by 0.1 eV, or by 0.3 for an early metal's d and 0.7 for a metal's p."}, "notes": ["Our DFT code projects the states on free atoms' orbitals, made orthogonal by Löwdin's method, and our own script averages over energy, so counts and shares are approximate.", "A shell's centre is the mean energy of the middle 80% of its filled states, over all its element's atoms, and its marks are the means around their 10% and 90% points. Its count includes its share of the bonds, so a formally empty shell has one too.", "Energies are from the valence-band top, and states are counted down to −12 eV. A shell may have gaps between its marks, so its centre is a mean and needn't be a level. Weight in a distant band can pull a mark far out, and the centre too.", "The shares of the highest filled and the lowest empty state are means over any states that are degenerate with them. Those within 0.3 eV can differ, since a flatter band nearby can outweigh that state.", "The rest of the states lies in shells that aren't named, such as most elements' outer s, or in no orbital, as between the atoms.", "The remaining notes are on the crystal's structure and ground state.", "In a crystal of molecules, the gap in r²SCAN+rVV10 was typically 35 to 45% narrower than by G₀W₀ in our tests."], "caution": "Some of these results are doubtful; see the notes after them.", "values": {"filled_shells": {"C 2p": {"electrons_per_atom": 2.8, "centre_eV": -4.45, "lower_mark_eV": -9.1, "upper_mark_eV": -0.6}, "H 1s": {"electrons_per_atom": 0.7, "centre_eV": -5.28, "lower_mark_eV": -9.5, "upper_mark_eV": -2.5}, "O 2p": {"electrons_per_atom": 4.7, "centre_eV": -3.2, "lower_mark_eV": -7.5, "upper_mark_eV": -0.6}, "N 2p": {"electrons_per_atom": 3.4, "centre_eV": -4.72, "lower_mark_eV": -10.5, "upper_mark_eV": -0.2}}, "shares_within_0.3_eV_of_the_valence_band_top_percent": {"C 2p": 72, "N 2p": 14, "O 2p": 10, "H 1s": 3, "the rest": 1}, "shares_within_0.3_eV_of_the_conduction_band_bottom_percent": {"C 2p": 74, "O 2p": 11, "N 2p": 9, "H 1s": 2, "the rest": 5}, "shares_of_the_highest_filled_state_percent": {"C 2p": 87, "N 2p": 7, "H 1s": 3, "O 2p": 2, "the rest": 1}, "shares_of_the_lowest_empty_state_percent": {"C 2p": 73, "O 2p": 11, "N 2p": 9, "H 1s": 2, "the rest": 5}}, "structure": {"cell": {"a": 7.781, "b": 7.749, "c": 10.257, "alpha": 74.54, "beta": 88.53, "gamma": 77.63}, "sites": [["C", "2i", 0.0127, 0.2194, 0.3872], ["C", "2i", 0.0336, 0.2771, 0.5025], ["C", "2i", 0.0442, 0.0744, 0.8461], ["C", "2i", 0.1363, 0.8149, 0.1634], ["C", "2i", 0.1497, 0.1089, 0.1877], ["C", "2i", 0.1636, 0.1617, 0.3188], ["C", "2i", 0.17, 0.7774, 0.6604], ["C", "2i", 0.1756, 0.7698, 0.8103], ["C", "2i", 0.1986, 0.2807, 0.5486], ["C", "2i", 0.1935, 0.6393, 0.1488], ["C", "2i", 0.2525, 0.9203, 0.183], ["C", "2i", 0.3291, 0.1646, 0.3662], ["C", "2i", 0.3475, 0.2238, 0.4802], ["C", "2i", 0.3743, 0.5711, 0.1507], ["C", "2i", 0.4322, 0.8542, 0.1825], ["C", "2i", 0.4913, 0.6781, 0.1662], ["H", "2i", 0.0826, 0.6766, 0.4449], ["H", "2i", 0.1017, 0.5588, 0.1331], ["H", "2i", 0.16, 0.6361, 0.8734], ["H", "2i", 0.2107, 0.3268, 0.6381], ["H", "2i", 0.1973, 0.2112, -0.0007], ["H", "2i", 0.2119, 0.9012, 0.6019], ["H", "2i", 0.263, 0.6601, 0.6408], ["H", "2i", 0.2974, 0.7969, 0.8425], ["H", "2i", 0.3682, 0.3741, 0.8365], ["H", "2i", 0.4224, 0.4355, 0.1368], ["H", "2i", 0.4449, 0.1218, 0.3121], ["H", "2i", 0.477, 0.2256, 0.5157], ["H", "2i", 0.4726, 0.0653, 0.8103], ["O", "2i", 0.1833, 0.1187, 0.8646], ["O", "2i", 0.1963, 0.2497, 0.0835], ["N", "2i", 0.0313, 0.908, 0.8339]], "relaxed_in": "r²SCAN+rVV10", "starting_structure": "a measured one from the Crystallography Open Database"}, "ground_state": {"method": "r²SCAN+rVV10", "program": "our DFT code", "energy_above_hull_meV_per_atom": 169, "magnetic_order": "none"}, "notes_on_the_results": {"notes": ["What a shell has below the lowest energy that is counted, as in the 2s bands of N, O and F, is left out, so its count can be short. That limit may run through a band here, so the marks and centres of N 2p may depend on it.", "The remaining notes are on the crystal's structure and ground state.", "Its volume ends 7% smaller than in the measured structure from which it began. The calculation leaves out thermal and zero-point expansion."]}, "run_times": {"this_property": ["Our DFT code, r²SCAN+rVV10 single point with density of states (64 atoms, 48 k-points, 384-point k-mesh for the density of states): 5.3 min on 16 vCPUs (Intel Xeon)."]}}